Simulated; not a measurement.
{"formula": "ScZrFeCo", "space_group": "F-43m", "property": "magnetocrystalline anisotropy and orbital moments", "method": {"name": "r²SCAN with spin–orbit coupling, in the projected form, by second variation, summed by tetrahedra", "program": "dft", "known_error": "On 20 ferromagnetic metals in our tests, given their measured structures and orders, it had the measured easy direction for 16 and the anisotropy constant within a factor of two for 10, but another order can reverse its sign. r²SCAN has no unique form for spins that can tilt. On 60 random magnets with small cells, in the DFT code but with smearing, older PAW data and coarser k-meshes, the spin–orbit part in its multicollinear form, which we trust less, differed from the projected form's by a median of 21%, and had the other sign for 6. In the projected form, second variation came within 10% of self-consistent runs for 56 of the 58 of those that had both."}, "notes": ["The anisotropy is for 0 K, and includes the dipolar energy. We haven't tested the orbital moments against measurements.", "The remaining notes are on the crystal's structure and ground state.", "r²SCAN puts the magnetic metals Cr, Fe and Co too low in energy beside many of their compounds, so one that has been made can seem unstable, most of all where that element is among its competing phases.", "r²SCAN can give a metal moments that are too large, or that the real one lacks, and can choose the wrong order."], "caution": "Some of these results are doubtful; see the notes after them.", "structure": {"cell": {"a": 6.327}, "sites": [["Sc", "4a", 0, 0, 0], ["Zr", "4b", 0.5, 0.5, 0.5], ["Fe", "4c", 0.25, 0.25, 0.25], ["Co", "4d", 0.75, 0.75, 0.75]], "relaxed_in": "r²SCAN", "starting_structure": "a calculated one from the Alexandria database"}, "values": {"anisotropy_constant_MJ_per_m3": 0.025, "anisotropy_energy_meV_per_magnetic_atom": 0.0049, "easy_axis": "c", "direction_is_clear_of_the_k_point_error": true, "orbital_moments_μB": {"spins along c": {"Fe": 0.024, "Co": 0.046}, "spins along a": {"Fe": 0.027, "Co": 0.047}}}, "ground_state": {"method": "r²SCAN", "program": "dft", "energy_above_hull_meV_per_atom": 99, "magnetic_order": "antiferromagnetic"}, "notes_on_the_results": {"notes": ["In the calculated order, spins are opposed in 1/3 of the Co–Fe pairs at 3.16 Å and in 2/3 of the Co–Co pairs at 4.47 Å. The real crystal's pattern can be another.", "Spin–orbit coupling is added to the collinear state by second variation. In r²SCAN the spin moments within atomic spheres are Fe ±1.47, Co ±1.29 μB. The magnetic atoms are taken to be those of Fe and Co.", "The easy axis is c. Spins at right angles to it, along a, cost 0.0049 meV per magnetic atom more, so K = 0.0250 MJ/m³, to within about 0.0066 from the k-points and how they are summed. The order has less symmetry than the crystal, and this is for the domain whose spins are reversed by the shortest step along [011] and kept by that along [110].", "In meV per magnetic atom, the energy along a less that along c is made of +0.0164 from spin–orbit coupling in second variation with smearing, +0.0004 from removing the smearing and −0.0119 from the dipolar fields between the atoms (without a sample's shape). Half the change in each element's spin–orbit energy is Sc −0.0003, Zr +0.0802, Fe −0.0434, Co −0.0220. That splits what two elements cause together equally between them, and would add up to the first part if second order were exact.", "Orbital moments are means over a site's atoms, projected on orthogonalised (Löwdin) atomic orbitals, in second variation, and positive where parallel to the atom's spin.", "The elements' parts nearly cancel, so second variation may be far off a self-consistent result.", "The dipolar part is summed over the spin density of the run without spin–orbit coupling. It leaves out each atom's field on itself, taking an atom to be all the points that lie nearest to it. With touching spheres as the atoms, it would be −0.0097 meV per magnetic atom, in place of −0.0119.", "In its projected form, r²SCAN sees the spin density only along the direction that is being tested, so a tilt of the spins away from that direction has no exchange field.", "The finest k-mesh has 3,072 points. The directions' energies are summed on it by tetrahedra, which have no smearing but converge more slowly with the k-mesh. The density, the spin and orbital moments and the elements' shares have a Gaussian smearing of 0.1 eV. The PAW data and the cutoff, of 561 eV, are the defaults of the DFT code.", "The remaining notes are on the crystal's structure and ground state.", "In its magnetic order, a distortion strains the crystal by up to 1.3%, which is averaged out in the structure that is given."]}, "run_times": {"this_property": ["r²SCAN single point (8 atoms, 384 k-points, spin-polarised): 32 s on 4 vCPUs (Intel Xeon).", "NumPy and SciPy, dipolar sum over the spin density: 4 s on 4 vCPUs (Intel Xeon).", "r²SCAN single point with force-theorem magnetic anisotropy, continued from the converged state (8 atoms, 384 k-points, 3,072-point k-mesh for the non-self-consistent bands, spin-polarised): 4.1 min on 4 vCPUs (Intel Xeon).", "Together these used 19 vCPU-minutes."]}}